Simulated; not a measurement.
{"formula": "AgScP2Se6", "space_group": "P-31c", "property": "infrared spectrum", "method": {"name": "r²SCAN+rVV10, from the harmonic vibrations at Γ and the Born charges, with the response to a field in r²SCAN", "program": "dft", "known_error": "In our tests of r²SCAN on 200 measured infrared and Raman lines of 41 crystals, half of the frequencies were within 1.6% and nine in ten within 7%, soft ones worst, but no intensity was compared with a measurement."}, "notes": ["By symmetry, the optical modes are 4A1g + 10Eg, seen in Raman spectra alone; 5A2u + 9Eu, seen in infrared spectra alone; and 4A1u + 6A2g, seen in neither.", "Only a few kinds of bond are examined in naming a mode's motion, so it may also stretch others.", "The lines are at their harmonic, transverse frequencies. Stability away from Γ wasn't calculated. Intensities are areas, averaged over directions and for a mole of the formula as it's written. A relative one has the largest as 100, and is null where symmetry forbids the line. Brackets give the direction of the field that is absorbed. Only the main shares of the kinetic energy are given.", "The remaining notes are on the crystal's structure and ground state.", "r²SCAN+rVV10 puts Cu's and Ag's filled d levels too high, so such a compound's gap is typically 0.6 to 1.1 eV too narrow, and can close."], "caution": "Some of these results are doubtful; see the notes after them.", "values": {"infrared_active_lines": 14, "strongest_line_cm-1": 435, "its_intensity_km_per_mol": 1006, "total_intensity_km_per_mol": 2291, "highest_polar_longitudinal_frequency_cm-1": 453, "lines": [{"frequency_cm-1": 23, "symmetry": "Eg", "relative_intensity": null, "raman_active": true, "kinetic_energy": "Se 46%, Ag 44%"}, {"frequency_cm-1": 31, "symmetry": "A2g", "relative_intensity": null, "raman_active": false, "kinetic_energy": "Ag 78%, Se 21%"}, {"frequency_cm-1": 32, "symmetry": "A2u (∥ c)", "relative_intensity": 0, "raman_active": false, "kinetic_energy": "Ag 62%, Se 31%"}, {"frequency_cm-1": 35, "symmetry": "Eu (⊥ c)", "relative_intensity": 3, "raman_active": false, "kinetic_energy": "Ag 79%, Se 16%", "motion": "stretches Ag–Se"}, {"frequency_cm-1": 37, "symmetry": "Eg", "relative_intensity": null, "raman_active": true, "kinetic_energy": "Ag 51%, Se 38%", "motion": "stretches Ag–Se"}, {"frequency_cm-1": 45, "symmetry": "A2g", "relative_intensity": null, "raman_active": false, "kinetic_energy": "Se 77%", "motion": "shifts P₂Se₆ groups"}, {"frequency_cm-1": 76, "symmetry": "Eu (⊥ c)", "relative_intensity": 0, "raman_active": false, "kinetic_energy": "Se 95%", "motion": "turns P₂Se₆ groups"}, {"frequency_cm-1": 77, "symmetry": "Eg", "relative_intensity": null, "raman_active": true, "kinetic_energy": "Se 96%", "motion": "turns P₂Se₆ groups"}, {"frequency_cm-1": 84, "symmetry": "A2u (∥ c)", "relative_intensity": 0, "raman_active": false, "kinetic_energy": "Se 72%, Ag 21%", "motion": "turns P₂Se₆ groups"}, {"frequency_cm-1": 89, "symmetry": "A2g", "relative_intensity": null, "raman_active": false, "kinetic_energy": "Se 76%, Ag 20%", "motion": "turns P₂Se₆ groups"}, {"frequency_cm-1": 105, "symmetry": "A1u", "relative_intensity": null, "raman_active": false, "kinetic_energy": "Se 100%", "motion": "bends P₂Se₆ groups"}, {"frequency_cm-1": 107, "symmetry": "A1g", "relative_intensity": null, "raman_active": true, "kinetic_energy": "Se 100%", "motion": "bends P₂Se₆ groups"}, {"frequency_cm-1": 114, "symmetry": "Eu (⊥ c)", "relative_intensity": 0, "raman_active": false, "kinetic_energy": "Se 88%", "motion": "bends P₂Se₆ groups"}, {"frequency_cm-1": 115, "symmetry": "Eg", "relative_intensity": null, "raman_active": true, "kinetic_energy": "Se 91%", "motion": "bends P₂Se₆ groups"}, {"frequency_cm-1": 118, "symmetry": "Eu (⊥ c)", "relative_intensity": 11, "raman_active": false, "kinetic_energy": "Se 94%", "motion": "bends P₂Se₆ groups"}, {"frequency_cm-1": 118, "symmetry": "Eg", "relative_intensity": null, "raman_active": true, "kinetic_energy": "Se 89%", "motion": "bends P₂Se₆ groups"}, {"frequency_cm-1": 145, "symmetry": "Eg", "relative_intensity": null, "raman_active": true, "kinetic_energy": "Se 86%", "motion": "bends P₂Se₆ groups"}, {"frequency_cm-1": 145, "symmetry": "A2g", "relative_intensity": null, "raman_active": false, "kinetic_energy": "Se 54%, P 31%", "motion": "bends P₂Se₆ groups"}, {"frequency_cm-1": 145, "symmetry": "Eu (⊥ c)", "relative_intensity": 0, "raman_active": false, "kinetic_energy": "Se 89%", "motion": "bends P₂Se₆ groups"}, {"frequency_cm-1": 148, "symmetry": "A2u (∥ c)", "relative_intensity": 0, "raman_active": false, "kinetic_energy": "Se 55%, P 29%", "motion": "bends P₂Se₆ groups"}, {"frequency_cm-1": 151, "symmetry": "A1u", "relative_intensity": null, "raman_active": false, "kinetic_energy": "Se 99%", "motion": "bends P₂Se₆ groups"}, {"frequency_cm-1": 155, "symmetry": "A1g", "relative_intensity": null, "raman_active": true, "kinetic_energy": "Se 99%", "motion": "bends P₂Se₆ groups"}, {"frequency_cm-1": 159, "symmetry": "Eu (⊥ c)", "relative_intensity": 1, "raman_active": false, "kinetic_energy": "Se 92%", "motion": "bends P₂Se₆ groups"}, {"frequency_cm-1": 160, "symmetry": "Eg", "relative_intensity": null, "raman_active": true, "kinetic_energy": "Se 93%", "motion": "bends P₂Se₆ groups"}, {"frequency_cm-1": 218, "symmetry": "A1g", "relative_intensity": null, "raman_active": true, "kinetic_energy": "Se 97%"}, {"frequency_cm-1": 219, "symmetry": "A1u", "relative_intensity": null, "raman_active": false, "kinetic_energy": "Se 97%"}, {"frequency_cm-1": 225, "symmetry": "Eu (⊥ c)", "relative_intensity": 90, "raman_active": false, "kinetic_energy": "Sc 75%, Se 24%", "motion": "stretches Sc–Se"}, {"frequency_cm-1": 227, "symmetry": "Eg", "relative_intensity": null, "raman_active": true, "kinetic_energy": "Sc 74%, Se 26%", "motion": "stretches Sc–Se"}, {"frequency_cm-1": 259, "symmetry": "A2u (∥ c)", "relative_intensity": 4, "raman_active": false, "kinetic_energy": "Sc 47%, Se 44%", "motion": "stretches Sc–Se"}, {"frequency_cm-1": 262, "symmetry": "A2g", "relative_intensity": null, "raman_active": false, "kinetic_energy": "Se 44%, Sc 44%", "motion": "stretches Sc–Se"}, {"frequency_cm-1": 323, "symmetry": "A2u (∥ c)", "relative_intensity": 7, "raman_active": false, "kinetic_energy": "P 48%, Se 29%, Sc 23%", "motion": "stretches P–Se symmetrically"}, {"frequency_cm-1": 326, "symmetry": "A2g", "relative_intensity": null, "raman_active": false, "kinetic_energy": "P 45%, Se 28%, Sc 27%", "motion": "stretches Sc–Se"}, {"frequency_cm-1": 435, "symmetry": "Eu (⊥ c)", "relative_intensity": 100, "raman_active": false, "kinetic_energy": "P 81%, Se 19%", "motion": "stretches P–Se antisymmetrically"}, {"frequency_cm-1": 436, "symmetry": "Eg", "relative_intensity": null, "raman_active": true, "kinetic_energy": "P 80%, Se 19%", "motion": "stretches P–Se antisymmetrically"}, {"frequency_cm-1": 443, "symmetry": "Eg", "relative_intensity": null, "raman_active": true, "kinetic_energy": "P 84%", "motion": "stretches P–Se antisymmetrically"}, {"frequency_cm-1": 444, "symmetry": "Eu (⊥ c)", "relative_intensity": 10, "raman_active": false, "kinetic_energy": "P 85%", "motion": "stretches P–Se antisymmetrically"}, {"frequency_cm-1": 483, "symmetry": "A1g", "relative_intensity": null, "raman_active": true, "kinetic_energy": "P 96%", "motion": "stretches P–Se symmetrically"}, {"frequency_cm-1": 484, "symmetry": "A1u", "relative_intensity": null, "raman_active": false, "kinetic_energy": "P 96%", "motion": "stretches P–Se symmetrically"}]}, "structure": {"cell": {"a": 6.465, "c": 13.42}, "sites": [["Ag", "2c", "1/3", "2/3", 0.25], ["Sc", "2a", 0, 0, 0.25], ["P", "4f", "1/3", "2/3", 0.6668], ["Se", "12i", 0.0212, 0.3308, 0.6194]], "relaxed_in": "r²SCAN+rVV10", "starting_structure": "a calculated one from the Materials Project"}, "ground_state": {"method": "r²SCAN+rVV10", "program": "dft", "energy_above_hull_meV_per_atom": 0, "magnetic_order": "none"}, "notes_on_the_results": {"notes": ["The second strongest line, at 225 cm⁻¹, is 90% as strong as the strongest, so a small error could make them change places.", "The Born charges, as means over directions and each element's atoms, are 1.35 for Ag, 3.08 for Sc, 1.98 for P and −1.40 for Se. A line's dipole needn't follow from the mean Born charges, since their principal values run from 0.85 to 1.59 for Ag, from 1.90 to 3.66 for Sc, from 0.36 to 2.79 for P and from −2.29 to −0.55 for Se."]}, "run_times": {"this_property": ["r²SCAN+rVV10 finite-difference Γ-point phonons with their ground state (20 atoms, 48 k-points): 2.5 min on 16 vCPUs (AMD EPYC).", "r²SCAN DFPT permittivity and Born charges with their ground state (20 atoms, 48 k-points, further k-points of its own for the field's response): 80 s on 16 vCPUs (AMD EPYC).", "Together these used 62 vCPU-minutes."]}}